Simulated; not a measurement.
{"formula": "Ta3Al3B", "space_group": "Fd-3m", "property": "optical response and colour of a metal", "method": {"name": "r²SCAN", "program": "dft", "known_error": "In our tests on 21 metals, its reflectance near 633 nm missed the measured one by 4 percentage points in the median, but by 19 to 28 in copper, TiN and AuAl₂, and in an earlier test by 38 in VN."}, "notes": ["The spectrum is that of independent particles, without local fields or spin–orbit coupling. The free electrons' damping isn't calculated, but taken as 0.1 eV. The transitions between bands are smeared by 0.1 eV, and their lifetimes, which would smooth peaks and dips, are left out.", "A reflectance is a flat surface's at normal incidence, and the colour is that of its mirror reflection in daylight. They and ε are means over polarisations. The film is free-standing and has that mean ε, and the sunlight is AM1.5G. The sphere is far smaller than the wavelength, and a value for a range is a mean over photon energy. The dip is the lowest clear local minimum from 390 to 750 nm, and its place is only rough.", "The lowest plasmon is taken as the first energy at which ε₁ rises through zero with an ε₂ under 2, or under 5 if that zero is sharp. The strongest peak of energy loss can lie far higher. Over 8 eV ε₁ often grazes zero, so the plasmon can be many eV wide, and another zero could have counted. Its energy hasn't been tested against measurement."], "structure": {"origin_choice": 2, "cell": {"a": 11.878}, "sites": [["Ta", "48f", 0.4359, 0.125, 0.125], ["Al", "16c", 0, 0, 0], ["Al", "32e", 0.2127, 0.2127, 0.2127], ["B", "16d", 0.5, 0.5, 0.5]], "relaxed_in": "r²SCAN", "starting_structure": "a calculated one from the Alexandria database"}, "values": {"unscreened_plasma_energy_of_free_electrons_eV": 2.3, "lowest_plasmon_eV": 19.7, "interband_onset_eV": null, "reflectance_percent": {"450 nm": 48, "550 nm": 53, "633 nm": 53, "650 nm": 53}, "permittivity_at_633_nm": {"ε1": 5.7, "ε2": 24}, "dip_in_reflectance": {"wavelength_nm": 430, "reflectance_percent": 47}, "interband_ε2": {"0.5 eV": 65, "0.75 eV": 53, "1 eV": 44, "1.25 eV": 36, "1.5 eV": 28, "2 eV": 24, "3 eV": 19, "5 eV": 11}, "colour_CIELAB": {"L*": 77, "a*": 1, "b*": 4, "C*": 5}, "sunlight_absorbed_by_an_opaque_piece_percent": 44, "daylight_through_a_10_nm_film_percent": 21, "absorption_of_a_small_sphere_in_water_um2_per_um3": {"400 to 700 nm": 12, "700 to 1350 nm": 4.5}, "mean_interband_ε2_from_800_to_2500_nm": 44}, "ground_state": {"method": "r²SCAN", "program": "dft", "energy_above_hull_meV_per_atom": 90, "magnetic_order": "none"}, "notes_on_the_results": {"notes": ["The mean ε₁ first rises through zero at 0.20 eV, but with an ε₂ of 161 that is too damped to count as a plasmon. The lowest zero that is sharp, or has little loss, is the plasmon at 19.70 eV.", "The mean ε₂ of the transitions between bands is already over 1 at 0.3 eV, the lowest energy that is looked at, so no onset is given. A clear window, in which it stays under 1 just above the plasmon, is looked for only where the plasmon lies under 5 eV.", "The absorption of a small sphere of it in water has no strong, clear peak between 0.5 and 5 eV, but rises to 46 μm² per μm³ by 5 eV. The sphere's plasmon needs ε₁ near −3.5 and a small ε₂."]}, "run_times": {"this_property": ["r²SCAN single point with independent-particle optics (28 atoms, 6×6×6 k-mesh, 290 bands, k·p interpolation between the k-points): 54 s on 16 vCPUs (Intel Xeon)."]}}